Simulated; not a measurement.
{"formula": "Pd2Ga", "space_group": "Pnma", "property": "relaxed structure and ground state", "method": {"name": "optB88-vdW", "program": "VASP 6.6.1", "in_general": "The crystal is relaxed with density functional theory in VASP, a plane-wave PAW code, using optB88-vdW, a nonlocal van der Waals functional, with spin. DFT starts from a learned potential's guess (PET-MAD or PET-OMat) where that lies near the starting structure, and from the starting structure too where the guess goes far. A few collinear magnetic orders are tried wherever a moment survives, and the relaxation keeps the starting symmetry unless such an order lowers it. All this is at 0 K, for perfectly ordered crystals, without zero-point energy, spin–orbit coupling or a Hubbard U. VASP gives the energies, forces and stresses, and our own optimiser moves the atoms and the cell, with the stress corrected for the finite cutoff."}, "structure": {"cell": {"a": 5.627, "b": 4.081, "c": 7.873}, "sites": [["Pd", "4c", 0.0411, 0.25, 0.2054], ["Pd", "4c", 0.1625, 0.25, 0.5661], ["Ga", "4c", 0.2084, 0.25, 0.8908]], "relaxed_in": "optB88-vdW", "starting_structure": "a measured one from the Crystallography Open Database", "before_relaxation": {"space_group": "Pnma", "cell": {"a": 5.483, "b": 4.056, "c": 7.786}, "sites": [["Pd", "4c", 0.0429, 0.25, 0.2106], ["Pd", "4c", 0.1651, 0.25, 0.5666], ["Ga", "4c", 0.2016, 0.25, 0.8932]]}}, "values": {"volume_Å3_per_atom": 15.06, "density_g_per_cm3": 10.38, "formation_energy_eV_per_atom": -0.597, "band_gap_eV": 0.0, "magnetic_order": "none"}, "measured": ["Measured at 295 K: a = 5.483 Å, b = 4.056 Å and c = 7.786 Å (Kovnir et al., Zeitschrift für Kristallographie - New Crystal Structures 223, 7, 2008; COD 8102983). The relaxed volume is 4.4% larger. In the measured cell, the relaxed fractional coordinates put every atom within 0.05 Å of its measured place."], "notes_on_the_results": {"notes": ["Relaxed Pd₂Ga: space group Pnma, 12 atoms in the primitive cell, 15.06 Å³ per atom, 10.38 g/cm³", "Neighbours: Pd1 has 5 Ga (2 at 2.59, 1 at 2.65 and 2 at 2.88 Å) and 8 Pd at 2.85 to 3.02 Å. Pd2 has 5 Ga (3 at 2.57, 1 at 2.58 and 1 at 3.09 Å) and 8 Pd at 2.85 to 3.02 Å. Ga has 10 Pd at 2.57 to 3.09 Å. The shortest Ga–Ga distance is 3.55 Å.", "Formation energy: −0.597 eV per atom, from fcc Pd (space group Fm-3m, ferromagnetic in optB88-vdW, unlike the real metal) and α-Ga (space group Cmce).", "Magnetism: no moments. No lower state came from starting with parallel spins.", "Band gap (optB88-vdW): none, so it is a metal. The density of states at the Fermi level, averaged over about 0.1 eV, is 0.42 per eV per atom."]}, "run_times": {"this_calculation": ["VASP, optB88-vdW single point, 4 runs (12 atoms): from 84 s (120 k-points, light settings) to 4.0 min (240 k-points) on 16 vCPUs (AMD EPYC), summing to 11 min.", "The learned potential PET-OMat, finite-difference Hessian to precondition DFT's relaxation (12 atoms): 8 s on 4 vCPUs (Intel Xeon).", "VASP, optB88-vdW relaxation (12 atoms, 108 k-points, 4 steps): 7.5 min on 16 vCPUs (AMD EPYC).", "VASP, optB88-vdW single point with band energies (12 atoms, 240 k-points, bands at 137 k-points): 4.3 min on 16 vCPUs (AMD EPYC).", "Together these used 6.0 vCPU-hours."]}}